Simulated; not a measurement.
{"formula": "C9H18O5", "space_group": "P2_1", "property": "refractive index and optical absorption", "method": {"name": "r²SCAN+rVV10 by independent particles, moved to HSE06's gap, without excitons, local fields, phonons or spin–orbit coupling", "program": "dft", "known_error": "In our tests on three crystals of molecules or rare-gas atoms the refractive index was 6 to 9% too high, partly because their relaxed cells are denser than the measured ones."}, "notes": ["The onsets rest on HSE06's gap, which is too narrow in such crystals, and leave out excitons, which lower a real edge and so take back much of that error, or reverse it. In our two tests, that gap lay 0.3 and 0.4 eV above the measured edge of absorption.", "The remaining notes are on the crystal's structure and ground state.", "In a crystal of molecules, the gap in r²SCAN+rVV10 was typically 35 to 45% narrower than by G₀W₀ in our tests."], "structure": {"cell": {"a": 4.886, "b": 8.977, "c": 10.442, "beta": 90.82}, "sites": [["C", "2a", 0.0449, 0, 0.3821], ["C", "2a", 0.2076, 0.1159, 0.3101], ["C", "2a", 0.2071, 0.8815, 0.4554], ["C", "2a", 0.2292, 0.9494, 0.1138], ["C", "2a", 0.2327, 0.7071, 0.2535], ["C", "2a", 0.3147, 0.7866, 0.1289], ["C", "2a", 0.3155, 0.5428, 0.2452], ["C", "2a", 0.3683, 0.7672, 0.377], ["C", "2a", 0.3911, 0.0519, 0.2068], ["H", "2a", 0.0092, 0.9588, 0.1299], ["H", "2a", 0.0087, 0.7125, 0.2595], ["H", "2a", 0.0602, 0.8207, 0.5139], ["H", "2a", 0.0928, 0.4448, 0.6862], ["H", "2a", 0.0868, 0.5591, 0.5509], ["H", "2a", 0.1197, 0.2888, 0.2007], ["H", "2a", 0.1052, 0.9829, 0.9369], ["H", "2a", 0.214, 0.7263, 0.05], ["H", "2a", 0.2329, 0.4836, 0.3279], ["H", "2a", 0.34, 0.178, 0.3777], ["H", "2a", 0.3471, 0.9348, 0.5245], ["H", "2a", 0.3738, 0.4547, 0.0752], ["H", "2a", 0.3054, 0.6886, 0.8191], ["H", "2a", 0.3629, 0.2004, 0.949], ["H", "2a", 0.4079, 0.6725, 0.441], ["H", "2a", 0.4279, 0.3082, 0.6463], ["H", "2a", 0.449, 0.4861, 0.7466], ["H", "2a", 0.4609, 0.0338, 0.7504], ["O", "2a", 0.0168, 0.2178, 0.2528], ["O", "2a", 0.2182, 0.4678, 0.1326], ["O", "2a", 0.2783, 0.9945, 0.9847], ["O", "2a", 0.3964, 0.2798, 0.8874], ["O", "2a", 0.5152, 0.171, 0.1405]], "relaxed_in": "r²SCAN+rVV10", "starting_structure": "a measured one from the Crystallography Open Database"}, "values": {"refractive_index_at_long_wavelengths": 1.61, "electronic_permittivity": 2.58, "refractive_index_at_589_nm": 1.62, "refractive_index_at_589_nm_by_polarisation": {"along b": 1.61, "at 38° from c": 1.62, "at 39° from a": 1.63}, "birefringence_at_long_wavelengths": 0.02, "birefringence_at_589_nm": 0.021, "abbe_number": 75, "onset_of_direct_absorption_at_1_per_μm_eV": 6.97, "onset_above_band_gap_eV": 0.16, "onset_of_direct_absorption_at_10_per_μm_eV": 8.01, "direct_absorption_at_589_nm_per_μm": 0, "efficiency_of_an_ideal_solar_cell_0.5_μm_thick_by_direct_absorption_percent": 0.0}, "ground_state": {"method": "r²SCAN+rVV10", "program": "dft", "energy_above_hull_meV_per_atom": 150, "magnetic_order": "none"}, "notes_on_the_results": {"notes": ["Every transition is moved up by 1.24 eV, which makes the least direct gap 6.87 eV, as in HSE06. The band gap in HSE06 is 6.81 eV, and without phonons nothing is absorbed between the two.", "The transition across r²SCAN+rVV10's least direct gap, at Γ, is forbidden or nearly so: its Kane energy 2|p|²/m is under 0.01 eV. The first transition at that point whose mean Kane energy is 1 eV or more lies 3.00 eV higher.", "Some polarisation reaches 1 per μm at 6.92 eV, and at 7.12 eV all of them do, a spread of 0.20 eV. The first polarisation lies at 43° from c and the last at 42° from a, 90° apart."]}, "run_times": {"this_property": ["HSE06 single point with band energies (64 atoms, 16 k-points, bands at 5 k-points): 44 s on 16 vCPUs (AMD EPYC).", "r²SCAN+rVV10 single point with independent-particle optics (64 atoms, 40 k-points, 20-point k-mesh for the optics, 220 bands, k·p interpolation between the k-points): 60 s on 16 vCPUs (Intel Xeon).", "r²SCAN+rVV10 single point with independent-particle optics (64 atoms, 40 k-points, 1 k-point for the optics, 99 empty bands): 38 s on 16 vCPUs (AMD EPYC).", "Together these used 38 vCPU-minutes."]}}